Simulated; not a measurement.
{"formula": "ThNF", "space_group": "R-3m", "property": "dielectric response", "method": {"name": "r²SCAN perturbation theory, at 0 K", "program": "dft", "known_error": "In our tests against measurements, in r²SCAN, electronic permittivities of main-group and closed-shell compounds were typically 4% too high (65 crystals), and static ones under 20 were 4% off (85, mostly measured at room temperature)."}, "notes": ["The indices and the reflectance, at normal incidence, hold well below the gap and above the vibrations, and the polarisability is by Clausius and Mossotti's relation. A single permittivity is a mean over directions, and the single index and the reflectance follow from the mean electronic permittivity. The principal indices are listed lowest first, and the birefringence is their spread.", "Tensors have x along a and y in the plane of a and b, and a Born tensor is that of the atom at its site's listed position, with a row for each direction of the field.", "The listed frequencies are harmonic, at Γ and transverse, with each degenerate set given once. Stability away from Γ wasn't calculated.", "The values leave out spin–orbit coupling.", "The remaining notes are on the crystal's structure and ground state.", "The gap in r²SCAN is typically 20 to 30% too narrow, by our tests."], "values": {"static_permittivity": 18.7, "electronic_permittivity": 4.92, "ionic_permittivity": 13.8, "refractive_index": 2.22, "principal_refractive_indices": [2.034, 2.303, 2.303], "birefringence": 0.269, "reflectance_below_the_gap": 0.143, "electronic_polarisability_Å3_per_formula_unit": 6.37, "static_permittivity_tensor": [[20.1, 0, 0], [0, 20.1, 0], [0, 0, 16.0]], "electronic_permittivity_tensor": [[5.3, 0, 0], [0, 5.3, 0], [0, 0, 4.14]], "born_charges_e": [{"site": "Th", "mean": 5.02, "tensor": [[5.33, 0, 0], [0, 5.33, 0], [0, 0, 4.41]]}, {"site": "N", "mean": -3.3, "tensor": [[-3.83, 0, 0], [0, -3.83, 0], [0, 0, -2.22]]}, {"site": "F", "mean": -1.72, "tensor": [[-1.49, 0, 0], [0, -1.49, 0], [0, 0, -2.19]]}], "infrared_active_frequencies_cm-1": [207, 210, 405, 560], "permittivity_that_each_adds": [5.9, 3.73, 3.94, 0.24], "other_optical_frequencies_cm-1": [99, 170, 267, 301, 459, 495], "highest_polar_longitudinal_frequency_cm-1": 629}, "structure": {"cell": {"a": 4.008, "c": 20.323}, "sites": [["Th", "6c", 0, 0, 0.2387], ["N", "6c", 0, 0, 0.1223], ["F", "6c", 0, 0, 0.3681]], "relaxed_in": "r²SCAN", "starting_structure": "a calculated one from the Materials Project"}, "ground_state": {"method": "r²SCAN", "program": "dft", "energy_above_hull_meV_per_atom": 0, "magnetic_order": "none"}, "notes_on_the_results": {"notes": ["Of the 13.8 that the ions add to the mean permittivity, 5.90 comes from the vibration at 207 cm⁻¹ (kinetic energy 88% F), 3.94 from that at 405 cm⁻¹ (92% N) and 3.73 from that at 210 cm⁻¹ (85% F and 10% Th). The polar vibrations' mean frequency, weighted by what each adds and taken over inverse squares, is 236 cm⁻¹.", "The lowest optical vibration's kinetic energy is 99% Th, and the highest one's 90% N.", "The structure's symmetry forbids piezoelectricity."]}, "run_times": {"this_property": ["r²SCAN DFPT Γ-point phonons, permittivity and Born charges with their ground state (6 atoms, 196 k-points, further k-points of its own for the field's response): 20 s on 16 vCPUs (Intel Xeon)."]}}